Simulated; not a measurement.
{"formula": "AcO(OH)", "space_group": "P2_1", "property": "electric field gradients and quadrupole couplings", "method": {"name": "r²SCAN", "program": "dft", "known_error": "In our tests on 74 crystals, 83 quadrupole couplings of various elements lay typically 10% from the measured ones, and within 25% four times in five, though small ones can be far off."}, "notes": ["The gradients are for atoms at rest. Vzz is the tensor's principal value of largest size. A coupling is the size of eQVzz/h, for the isotope's tabulated quadrupole moment Q (Stone, IAEA, INDC(NDS)-0833, 2021). A site's number counts its element's sites in the structure's order.", "We haven't compared a gradient at Ac with measurement, so the known error doesn't cover it.", "Our tests had no ²H. Where water or a CH₃, NH₃ or NH₄ group turns, a measured coupling is an average, and can be far smaller.", "The values leave out spin–orbit coupling.", "The remaining notes are on the crystal's structure and ground state.", "The gap in r²SCAN is typically 20 to 30% too narrow, by our tests."], "caution": "Some of these results are doubtful; see the notes after them.", "values": {"sites": {"Ac": {"Vzz_1e21_V_per_m2": 11.8, "asymmetry": 0.76}, "O1": {"Vzz_1e21_V_per_m2": 0.68, "asymmetry": 0.8, "Vzz_axis": "at 76° to its shortest bond (to Ac)", "isotope": "17O", "quadrupole_coupling_size_MHz": 0.418, "highest_NQR_line_MHz": 0.114}, "O2": {"Vzz_1e21_V_per_m2": 12.3, "asymmetry": 0.16, "Vzz_axis": "towards a neighbouring H", "isotope": "17O", "quadrupole_coupling_size_MHz": 7.58, "highest_NQR_line_MHz": 2.26}, "H": {"Vzz_1e21_V_per_m2": 4.05, "asymmetry": 0.05, "isotope": "2H", "quadrupole_coupling_size_MHz": 0.28, "highest_NQR_line_MHz": 0.213}}}, "structure": {"cell": {"a": 4.465, "b": 4.096, "c": 6.643, "beta": 104.66}, "sites": [["Ac", "2a", 0.178, 0, 0.3028], ["O", "2a", 0.2538, 0.4987, 0.5252], ["O", "2a", 0.2783, 0.4809, 0.0477], ["H", "2a", 0.4543, 0.6075, 0.0309]], "relaxed_in": "r²SCAN", "starting_structure": "a guess, made by putting other elements into another crystal's structure, and relaxing or resizing it with learned potentials"}, "ground_state": {"method": "r²SCAN", "program": "dft", "energy_above_hull_meV_per_atom": 0, "magnetic_order": "none"}, "notes_on_the_results": {"notes": ["By Löwdin's projections, O1's p orbital along the axis of Vzz holds 1.62 electrons, and the two across it 1.62 each on average; O2's p orbital along the axis of Vzz holds 1.46 electrons, and the two across it 1.77 each on average. These counts move charge from anions to cations, so they compare only between sites with like neighbours, and to about 0.03 electron. In our tests such counts followed large changes of a gradient, but not always those of about 10%.", "Where the asymmetry is near 1, Vzz's sign and axis say little."]}, "run_times": {"this_property": ["r²SCAN single point with electric field gradients (8 atoms, 324 k-points): 23 s on 4 vCPUs (Intel Xeon).", "r²SCAN single point (8 atoms, 324 k-points): 31 s on 4 vCPUs (Intel Xeon).", "Together these used 3.6 vCPU-minutes."]}}